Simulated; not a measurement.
{"formula": "MoSe2", "space_group": "P6_3/mmc", "property": "one free layer's structure and bands, and the energy to peel it off the crystal", "method": {"name": "r²SCAN+rVV10, with HSE06 for the gap that is marked so", "program": "dft", "known_error": "In our tests its exfoliation energies lay within the wide scatter of measurements for three crystals and 35% under the one measurement for a fourth, the gaps of 11 monolayers were on average a fifth narrower than tunnelling spectra give on a substrate (which itself narrows them), and the ionisation energies of three dichalcogenides were within 0.15 eV of the usual values on a substrate, so that with the narrow gaps their affinities came out 0.4 to 0.6 eV too large, while wide-gap BN's ionisation energy was 1.5 eV too small. Those tests were all without HSE06."}, "notes": ["The layer's values leave out spin–orbit coupling.", "The shortest contact between the crystal's layers is Se–Se.", "The layer was relaxed with about 14 Å of vacuum between its images, keeping its symmetry, and wasn't tested for distortions or unstable vibrations. Its cell is converged to about 0.3% by its stress, with any steps made between relaxations in fixed cells.", "The space group and the ground state are the bulk crystal's, as are the sizes of the errors in the later notes, though their warnings about the method hold for the layer too.", "The remaining notes are on the crystal's structure and ground state.", "A real form can lie above another if it is made at high pressure or temperature. DFT can also misrank two forms, as r²SCAN puts rutile above anatase, and hcp Co above bcc."], "caution": "Some of these results are doubtful; see the notes after them.", "structure": {"free_layer": {"layer_group_in_its_standard_setting": "p-6m2", "cell": {"a": 3.303, "b": 3.303, "gamma": 120.0}, "columns": ["element", "x", "y", "height_Å"], "atoms": [["Mo", 0.0, 0.0, 0.0], ["Se", 0.6667, 0.3333, -1.657], ["Se", 0.6667, 0.3333, 1.657]], "relaxed_in": "r²SCAN+rVV10"}, "bulk_crystal": {"cell": {"a": 3.309, "c": 13.226}, "sites": [["Mo", "2b", 0, 0, 0.25], ["Se", "4f", "1/3", "2/3", 0.1248]], "relaxed_in": "r²SCAN+rVV10", "starting_structure": "a calculated one from the Materials Project"}}, "values": {"exfoliation_energy_meV_per_Å2": 20.6, "exfoliation_energy_meV_per_atom": 65, "exfoliation_energy_from_a_better_stacking_meV_per_Å2": 22.7, "layer_band_gap_eV": 1.57, "layer_gap_is_direct": true, "layer_valence_top_at": "K", "layer_conduction_bottom_at": "K", "layer_band_gap_hse06_eV": 1.91, "layer_ionisation_energy_eV": 5.58, "layer_electron_affinity_eV": 4.01, "layer_magnetic_order": "none", "layer_thickness_between_outermost_nuclei_Å": 3.31, "layer_strain_when_freed_percent": -0.2, "layer_spacing_in_the_crystal_Å": 6.61, "shortest_contact_between_layers_Å": 3.81}, "ground_state": {"method": "r²SCAN+rVV10", "program": "dft", "energy_above_hull_meV_per_atom": 6, "magnetic_order": "none"}, "notes_on_the_results": {"notes": ["By an estimate from runs of rigid layers, the crystal would gain 2.2 meV/Å² by sliding its layers to another stacking.", "Where the edges lie is less sure than the gap, since other valleys may come close.", "In HSE06, by the DFT code, at the same positions and without spin–orbit coupling, the layer's gap is 1.91 eV, direct or nearly so. The crystal's gap in HSE06 is 1.48 eV.", "The remaining notes are on the crystal's structure and ground state.", "The crystal lies 6 meV per atom above another structure of this formula, one from the Materials Project in space group R3m.", "At its size, the gap in r²SCAN+rVV10 is typically 20 to 40% too narrow, by our tests, and can be under half the real one."]}, "run_times": {"this_property": ["r²SCAN+rVV10 single point, 7 runs: from 5 s to 11 s (both of those: 6 atoms, 98 k-points) on 4 vCPUs (AMD EPYC), summing to 58 s.", "r²SCAN+rVV10 relaxation in a fixed cell, 3 runs (3 atoms, 49 k-points, cell with vacuum): from 7 s (2 steps) to 14 s (5 steps) on 4 vCPUs (AMD EPYC), summing to 31 s.", "r²SCAN+rVV10 single point with band energies, 2 runs (3 atoms, 49 k-points, cell with vacuum): 9 s (bands at 63 k-points) and 10 s (bands at 19 k-points) on 4 vCPUs (AMD EPYC).", "HSE06 single point with band energies, 2 runs: 21 s (3 atoms, 98 k-points, bands at 5 k-points, cell with vacuum) and 31 s (6 atoms, 128 k-points, bands at 3 k-points) on 16 vCPUs (AMD EPYC).", "Together these used 21 vCPU-minutes."]}}